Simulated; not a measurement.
{"material": "amorphous As₁₇Te₈₃", "family": "selector and phase-change alloys", "design": {"base": "Te", "second": "As", "second_percent": 17, "third": null, "third_percent": 0, "fourth": null, "fourth_percent": 0}, "nominal_atomic_percent": {"As": 17.0, "Te": 83.0}, "method": "One cell of this glass, which learned potentials quenched from the melt and DFT then relaxed. One cell's values scatter about the glass's. The melts were cooled under a load, which was chosen to bring six trial glasses near their measured densities. So fast a quench leaves more disorder than a real glass has, and the composition may really crystallise or unmix. VASP then calculated the cells in r²SCAN+rVV10 at one k-point, without spin. A cell counts as relaxed if no force is over 0.15 eV/Å. A learned potential proposes how the ions follow a strain or a field, and directions in which it slides are pinned. That can leave one cell's modulus a fifth too high. The moduli are Voigt's averages, an upper bound. Neighbours are counted within 0.4 Å of the sum of their covalent radii but not across four-membered rings, and their means are over the atoms. The mean bond length averages each kind of bond's median. The formation energy is from the elements' crystals and molecules, whose runs had their own cutoff and k-meshes, with no correction. The electrons' responses are plain r²SCAN's. The spectrum is of independent electrons on a finer mesh, with the empty bands raised by HSE06's shift. Tauc's line is fitted where α is 100,000 to 400,000 per cm. The index is at 1550 nm, from that spectrum alone. The index leaves out the defects' absorption, below the Tauc gap or under 0.25 eV in r²SCAN. A nearly gapless cell's index can be a fifth from the others'.", "check_against_measurements": {"summary": "Against measurements on chalcogenide films and glasses, this method's mean error, and its root-mean-square error in a change, were: density 3% low and 4% (32 cases, and 1 with no value); Young's modulus 14% low and 20% (32 cases); index 7% high and 11% (18 cases); dielectric constant κ 4% high and 24% (8 cases, and 2 with no value); Tauc gap 22% low and 29% (27 cases). Over amorphous materials of all sorts, they were 1% high and 2% for 50 bond lengths, and 1% high and 13% for 53 coordination numbers. Between like materials the Tauc gap did no better than predicting no change. There were too few cases to judge dielectric constant κ. No formation energy or thermal conductivity was compared.", "properties": {"density": {"bar": "met", "least_change_taken_as_resolved": "10%"}, "Young's modulus": {"bar": "missed, with an error in a change of 20%, against a bar of 13% and 44% for predicting no change", "least_change_taken_as_resolved": "22%"}, "refractive index": {"bar": "missed, with an error in a change of 11%, against a bar of 3.5% and 22% for predicting no change", "least_change_taken_as_resolved": "13%"}, "mean bond length": {"bar": "missed, with an error in a change of 2.7% among films, against a bar of 2% and 22% for predicting no change", "least_change_taken_as_resolved": "4%"}, "mean coordination number": {"bar": "missed, with an error in a change of 13% (15% among films), against a bar of 10% and 69% for predicting no change", "least_change_taken_as_resolved": "17%"}}, "failed": {"Tauc gap, between like materials": "an error in a change of 29%, against a bar of 9% and 24% for predicting no change"}}, "atoms_in_the_cell": {"As": 16, "Te": 81}, "density_g_per_cm3": 5.536, "youngs_modulus_gpa": 17.563, "mean_coordination": 2.33, "mean_bond_length_angstrom": 2.765, "formation_energy_ev_per_atom": 0.121, "bulk_modulus_gpa": 15.611, "shear_modulus_gpa": 6.691, "failures": [], "structure_from_the_learned_potential": {"cubic_cell_side_angstrom": 14.831, "positions_angstrom": {"As": [[5.054, 6.279, 6.511], [11.605, 7.893, 6.84], [3.119, 9.357, 0.364], [10.505, 11.648, 8.989], [11.617, 11.206, 1.477], [2.831, 4.703, 10.627], [8.744, 4.954, 5.21], [9.584, 2.015, 13.751], [7.022, 0.335, 7.088], [0.528, 12.281, 1.335], [4.82, 7.378, 8.753], [10.08, 2.158, 2.179], [2.745, 3.692, 14.027], [4.944, 14.367, 10.617], [6.398, 9.12, 11.565], [11.318, 14.343, 11.059]], "Te": [[10.628, 13.085, 14.657], [1.24, 5.92, 2.35], [8.629, 3.971, 12.201], [0.435, 3.472, 11.157], [9.982, 7.323, 13.747], [6.051, 12.709, 7.328], [7.278, 8.366, 7.806], [10.724, 5.651, 7.944], [8.635, 10.225, 12.392], [3.808, 1.014, 5.351], [0.442, 10.429, 13.705], [2.114, 10.735, 9.845], [8.813, 7.616, 4.966], [8.528, 14.167, 1.81], [3.938, 5.282, 3.01], [4.561, 10.845, 12.478], [3.085, 1.178, 11.514], [12.163, 9.029, 13.609], [6.776, 4.349, 6.934], [12.492, 1.227, 1.918], [3.751, 9.878, 6.923], [5.87, 2.851, 12.568], [9.569, 14.729, 7.782], [0.928, 14.578, 9.932], [8.787, 6.826, 9.576], [14.505, 9.571, 2.846], [1.619, 12.718, 12.486], [2.368, 6.219, 13.357], [5.677, 8.702, 0.928], [12.382, 12.411, 12.421], [0.54, 1.467, 7.57], [2.302, 8.527, 2.832], [1.179, 8.522, 11.229], [2.556, 13.363, 5.134], [2.758, 4.896, 6.366], [0.376, 10.966, 5.268], [9.452, 2.274, 9.49], [10.787, 4.745, 2.262], [4.893, 4.257, 0.554], [11.711, 2.593, 5.979], [1.868, 1.916, 2.796], [0.045, 13.645, 3.838], [14.412, 12.385, 8.474], [13.492, 3.008, 3.876], [13.193, 14.517, 7.046], [13.455, 6.71, 5.378], [11.969, 11.045, 5.653], [9.595, 1.303, 4.607], [1.839, 6.631, 9.127], [6.998, 4.198, 3.341], [8.296, 12.129, 10.345], [6.906, 11.918, 1.284], [0.894, 14.498, 14.614], [12.197, 3.037, 9.976], [14.458, 5.574, 12.918], [14.112, 4.423, 6.912], [0.575, 3.279, 0.697], [12.547, 1.481, 12.26], [11.095, 9.359, 10.204], [3.498, 13.534, 8.553], [5.593, 9.599, 4.803], [5.769, 5.563, 10.466], [1.376, 8.424, 6.316], [5.695, 0.762, 3.334], [11.002, 7.843, 3.125], [11.222, 5.442, 12.018], [8.32, 5.469, 1.223], [6.094, 12.328, 4.258], [9.404, 9.822, 1.905], [6.286, 1.463, 9.377], [13.297, 8.811, 8.647], [5.897, 7.208, 13.299], [8.994, 14.725, 12.33], [11.676, 12.864, 3.562], [9.34, 11.103, 6.663], [5.906, 12.981, 13.517], [3.576, 0.358, 1.266], [3.21, 3.1, 8.443], [3.104, 11.694, 1.637], [7.1, 1.318, 14.685], [13.904, 7.658, 0.412]]}}, "structure_relaxed_by_dft": {"cubic_cell_side_angstrom": 15.125, "positions_angstrom": {"As": [[5.581, 5.838, 6.16], [11.451, 7.851, 6.783], [3.143, 9.822, 0.45], [10.396, 11.828, 8.791], [11.745, 11.078, 1.398], [2.391, 5.003, 11.08], [9.075, 4.619, 4.802], [9.815, 1.945, 13.906], [7.385, 0.063, 7.18], [1.101, 12.86, 1.781], [5.208, 6.979, 8.338], [10.371, 1.932, 2.033], [2.699, 4.072, 14.477], [5.096, 14.823, 10.888], [5.813, 9.299, 11.429], [11.489, 14.401, 11.259]], "Te": [[11.028, 13.135, 15.034], [1.334, 6.329, 2.481], [9.156, 3.933, 12.214], [0.356, 3.476, 11.754], [10.239, 7.139, 13.644], [6.443, 12.752, 7.472], [7.224, 8.604, 7.741], [10.864, 5.562, 8.011], [8.23, 10.106, 11.995], [4.251, 0.904, 5.711], [0.194, 11.751, 14.727], [1.524, 10.886, 10.665], [8.941, 7.331, 4.783], [8.515, 14.184, 1.8], [4.022, 5.933, 3.029], [4.354, 11.239, 12.581], [3.692, 1.727, 11.844], [12.21, 9.033, 13.751], [7.339, 3.998, 6.735], [12.846, 1.071, 1.849], [3.435, 10.18, 8.049], [5.996, 3.131, 13.07], [9.975, 14.794, 7.835], [1.206, 0.646, 10.444], [8.97, 6.878, 9.701], [0.103, 10.582, 2.976], [1.588, 13.73, 13.262], [1.991, 6.529, 13.776], [5.639, 8.926, 0.548], [12.248, 12.302, 12.604], [0.996, 1.95, 7.936], [2.455, 9.083, 2.959], [0.232, 8.549, 11.34], [2.658, 13.673, 5.483], [3.173, 4.786, 6.072], [0.27, 11.484, 5.962], [9.81, 2.008, 9.535], [10.948, 4.562, 2.016], [4.933, 4.636, 0.584], [12.283, 2.581, 5.886], [3.041, 2.222, 3.455], [0.226, 14.737, 4.814], [15.008, 12.648, 8.676], [13.739, 3.082, 3.548], [13.951, 14.987, 7.255], [13.362, 6.973, 5.168], [11.974, 10.973, 5.636], [10.028, 1.31, 4.561], [1.27, 6.747, 9.497], [7.121, 4.004, 3.152], [8.358, 12.389, 10.372], [7.16, 11.982, 0.812], [1.442, 0.506, 0.151], [12.499, 2.675, 10.027], [14.435, 5.726, 13.904], [14.253, 4.833, 6.695], [1.136, 3.57, 1.406], [12.769, 1.249, 12.428], [10.87, 9.405, 10.021], [3.028, 13.787, 9.508], [5.188, 9.576, 5.884], [6.45, 5.495, 10.086], [1.232, 9.022, 6.854], [6.443, 15.121, 3.755], [10.949, 7.735, 2.866], [11.685, 5.152, 12.192], [8.458, 5.198, 0.954], [5.89, 12.434, 4.691], [9.409, 9.84, 1.688], [6.402, 1.337, 9.252], [13.153, 8.862, 8.583], [5.727, 7.438, 13.343], [9.197, 14.934, 12.576], [12.072, 12.709, 3.474], [9.289, 11.431, 6.401], [6.174, 13.087, 13.436], [3.986, 0.296, 1.62], [3.262, 3.675, 8.716], [3.649, 12.225, 1.578], [7.27, 1.336, 14.801], [13.85, 7.894, 0.545]]}}, "run_times": ["melt and quench on a learned NEP in LAMMPS, and an anneal on PET-MAD-S 1.6, 6 runs (97 to 104 atoms): 600 to 1,588 s each on 4 vCPUs (AMD EPYC, Intel Xeon).", "r²SCAN+rVV10 relaxation in VASP, 6 runs (97 to 104 atoms): 983 to 2,358 s each on 16 vCPUs (AMD EPYC, Intel Xeon).", "a step, with no result, 4 runs: 92 to 138 s each on 16 vCPUs (AMD EPYC).", "r²SCAN+rVV10 elastic constants in VASP, 6 runs (97 to 104 atoms): 1,019 to 1,418 s each on 16 vCPUs (AMD EPYC, Intel Xeon).", "HSE06 levels in VASP, 4 runs (97 to 104 atoms): 208 to 316 s each on 16 vCPUs (AMD EPYC, Intel Xeon).", "r²SCAN optical spectrum in VASP, 4 runs (97 to 104 atoms): 489 to 948 s each on 16 vCPUs (AMD EPYC, Intel Xeon)."]}